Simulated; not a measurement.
{"subject": "Segregation of Cl to the coincidence interface of Ru(0001) with bcc Ta(110)", "series": ["Guests at the coincidence interface of Ru(0001) with bcc Ta(110), in which the guest changes", "Cl at the interfaces of Ru (hcp), in which the other material or the faces that meet changes"], "method": "Plane-wave PAW r²SCAN, at a cutoff of 450 eV, with no spin–orbit coupling, zero-point energy or entropy. The periodic cell has 124 sites and one guest for every 0.76 nm² of the interface, 8.1 Å from its images. Its size is fixed, and its second interface, whose atoms are held, is 15.1 Å away across the Ru. The learned potential PET-MAD proposed forms at the interface from 72 starts. r²SCAN relaxed 9 of those forms, mostly the likeliest to be lowest. The perfect crystal, in a cell of 96 sites, was searched likewise. The starts had the guest both on sites and in holes, and an atom that it replaces goes to the perfect crystal. A guest beside a vacancy wasn't tried, and a large one may lie lower there. Nor was it tried on the sites of the Ta or inside that, where it may lie lower. Relaxations ran to 0.015 eV/Å, looser than the program's default, on 5 k-points with a Gaussian smearing of 0.25 eV. Each energy is a single point on 31 k-points, at a smearing of 0.15 eV, with a search for lower electronic states, extrapolated to no smearing. In those the program solves a few k-points and interpolates to the rest, which isn't its default, and the search's trials take a coarser mesh. The other cells' meshes are about as dense. The other methods are such single points on r²SCAN's lowest structures, scaled to their own volume of Ru: PBEsol (390 eV, lengths × 0.9954) and RPBE (390 eV, lengths × 1.0116). Neighbours are an element's atoms up to 1.25 times as far as its nearest. A segregation energy is a form's energy less that of the guest's lowest form in the perfect crystal, so a negative one means that the interface binds it. Whether the guest would dissolve or precipitate isn't tested.", "known_errors": "In our tests on 6 cases at interfaces, twice the area moved the lowest segregation energy by 0.04 eV on average (8% of the mean size, and at most 0.11 eV), and the change in the work of separation by 0.07 eV on average (8% of the mean size, and at most 0.18 eV). Harder searches on other potentials found a form over 0.05 eV lower, in the bulk or at the interface, in none of 20 random cases, and on the faces in 4 of 20. None of those tests had a compound wire or SiO2. ", "lab_check": "Too few measurements could be compared to pass or fail our segregation energies at interfaces. Against the only one, a loosely measured enthalpy at Al's interface with Al₂O₃, r²SCAN bound the guest too weakly, by 57% of the measured size.", "clean_interface": {"method": "r²SCAN", "surface_cells_of_wire_and_partner": [6, 5], "angle_between_their_shortest_lattice_vectors_deg": 19.5, "wire_strain_percent": 0, "partner_principal_strains_percent": [0.2, -1.8], "wire_thickness_A": 15.1, "partner_thickness_A": 9.4, "wire_atoms_in_a_full_layer": 12, "wire_atoms_added_at_the_interface": 0, "wires_outer_layers": [{"atoms": 12, "spacing_from_the_partners_first_layer_A": 2.3}], "pairs_across_the_interface": {"Ru-Ta": {"shortest_A": 2.49, "within_3.79_A": {"pairs_per_nm2": 57.9, "mean_A": 3.06}}}, "work_of_separation_J_m2": 5.22, "work_of_parting_one_layer_within_the_wire_J_m2": 4.83, "found_by": "learned potentials' searches over translations and the number of the wire's atoms, with the lowest forms relaxed in r²SCAN. The orientation and termination were chosen, and the interface was kept sharp."}, "in_the_perfect_crystal": [{"form": "in place of Ru", "r²SCAN": {"site_without_the_guest": {"neighbours": "12 Ru at a mean 2.67 Å", "Voronoi_volume_A3": 13.5}, "guest_off_that_site_A": 0.53, "guest_to_neighbours_A": {"Ru": [2.31, 2.31, 2.31, 2.82, 2.82, 2.82, 2.82, 2.83, 2.83]}, "guest_Voronoi_volume_A3": 14.2, "largest_move_of_the_host_A": 0.08, "guest_Bader_charge_e": -0.48}}], "at_the_interface": [{"form": "in place of Ru, 0.8 Å from the plane (the roomiest site)", "such_places_per_nm2": 2.63, "r²SCAN": {"site_without_the_guest": {"neighbours": "1 Ta at a mean 2.49 Å and 9 Ru at a mean 2.70 Å", "Voronoi_volume_A3": 14.6}, "guest_off_that_site_A": 0.66, "guest_to_neighbours_A": {"Ru": [2.31, 2.37, 2.62, 2.68], "Ta": [2.4, 2.65]}, "guest_Voronoi_volume_A3": 14.9, "largest_move_of_the_host_A": 0.23, "guest_Bader_charge_e": -0.69, "segregation_energy_eV": -1.58}}, {"form": "in place of Ru, 0.8 Å from the plane", "such_places_per_nm2": 2.63, "r²SCAN": {"site_without_the_guest": {"neighbours": "1 Ta at a mean 2.49 Å and 9 Ru at a mean 2.69 Å", "Voronoi_volume_A3": 14.5}, "guest_off_that_site_A": 0.7, "guest_to_neighbours_A": {"Ru": [2.31, 2.31, 2.75, 2.8], "Ta": [2.39, 2.63]}, "guest_Voronoi_volume_A3": 15.0, "largest_move_of_the_host_A": 0.19, "guest_Bader_charge_e": -0.69, "segregation_energy_eV": -1.47}}, {"form": "in place of Ru, 0.8 Å from the plane", "such_places_per_nm2": 2.63, "r²SCAN": {"site_without_the_guest": {"neighbours": "3 Ta at a mean 2.90 Å and 9 Ru at a mean 2.69 Å", "Voronoi_volume_A3": 14.2}, "guest_off_that_site_A": 0.74, "guest_to_neighbours_A": {"Ru": [2.35, 2.39, 2.48, 2.74], "Ta": [2.42, 2.57]}, "guest_Voronoi_volume_A3": 14.8, "largest_move_of_the_host_A": 0.31, "guest_Bader_charge_e": -0.71, "segregation_energy_eV": -1.45}}, {"form": "in place of Ru, 0.8 Å from the plane", "such_places_per_nm2": 2.63, "r²SCAN": {"site_without_the_guest": {"neighbours": "9 Ru at a mean 2.69 Å and 3 Ta at a mean 2.88 Å", "Voronoi_volume_A3": 14.2}, "guest_off_that_site_A": 0.65, "guest_to_neighbours_A": {"Ru": [2.36, 2.44, 2.45, 2.79], "Ta": [2.42, 2.58]}, "guest_Voronoi_volume_A3": 14.9, "largest_move_of_the_host_A": 0.27, "guest_Bader_charge_e": -0.71, "segregation_energy_eV": -1.37}}, {"form": "in place of Ru, 0.6 Å from the plane", "such_places_per_nm2": 2.63, "r²SCAN": {"site_without_the_guest": {"neighbours": "9 Ru at a mean 2.68 Å and 3 Ta at a mean 2.88 Å", "Voronoi_volume_A3": 14.3}, "guest_off_that_site_A": 0.74, "guest_to_neighbours_A": {"Ru": [2.34, 2.35, 2.91], "Ta": [2.45, 2.55, 2.61]}, "guest_Voronoi_volume_A3": 15.1, "largest_move_of_the_host_A": 0.22, "guest_Bader_charge_e": -0.75, "segregation_energy_eV": -1.16}}, {"form": "in place of Ru, 0.6 Å from the plane", "such_places_per_nm2": 2.63, "r²SCAN": {"site_without_the_guest": {"neighbours": "9 Ru at a mean 2.69 Å and 3 Ta at a mean 2.88 Å", "Voronoi_volume_A3": 14.4}, "guest_off_that_site_A": 0.7, "guest_to_neighbours_A": {"Ru": [2.39, 2.44, 2.65, 2.91], "Ta": [2.51, 2.53, 2.62]}, "guest_Voronoi_volume_A3": 15.0, "largest_move_of_the_host_A": 0.15, "guest_Bader_charge_e": -0.75, "segregation_energy_eV": -1.16}}, {"form": "in place of Ru, 3.3 Å from the plane (the tightest site)", "such_places_per_nm2": 2.63, "r²SCAN": {"site_without_the_guest": {"neighbours": "12 Ru at a mean 2.67 Å", "Voronoi_volume_A3": 13.4}, "guest_off_that_site_A": 0.47, "guest_to_neighbours_A": {"Ru": [2.32, 2.35, 2.36, 2.71, 2.8, 2.8, 2.81, 2.84, 2.88]}, "guest_Voronoi_volume_A3": 14.2, "largest_move_of_the_host_A": 0.23, "guest_Bader_charge_e": -0.5, "segregation_energy_eV": -0.21}}], "lowest_form": {"segregation_energy_eV": {"r²SCAN": -1.58, "PBEsol": -1.56, "RPBE": -1.42}, "agreement": "The methods agree on the sign. In r²SCAN, PBEsol and RPBE the interface binds the guest. They span 0.16 eV, or 10% of the largest."}, "cohesion": {"method": "The cell is parted between its two materials by 13 Å of vacuum, with a dipole correction, and relaxed. The change in the work of separation is the guest's energy on the faces less that in its lowest form at the interface (Rice and Wang's measure), so a positive one strengthens it and a negative one embrittles it. This is ideal brittle parting, with no plasticity, and it matters only as far as the guest gathers there. r²SCAN relaxed 4 of the potential's forms on the faces. The two materials stay joined at the cell's second interface.", "lab_check": "This sort missed its lab check, of the sign of a guest's effect on adhesion. With the guest in the lowest form that counted on either face, r²SCAN (in some cases r²SCAN+rVV10) had the right sign in 12 of 13 cases where it lowers a measured adhesion, and in 6 of 11 where it raises one (3 of 11 before we found values on oxides' faces unsound, and stopped counting them). With the guest kept on the wire's face those were 9 of 13 and 9 of 11. Most of the measurements are loose, and a bare face can be far more reactive than a real one.", "doubts": ["Some of these results are doubtful; see the notes after them."], "with_the_guest_on_the_face_of_the_wire": {"form": "added, 1.9 Å beyond the outermost plane of the face of Ru", "r²SCAN": {"guest_to_neighbours_A": {"Ru": [2.48, 2.49, 2.49]}, "largest_move_of_the_host_A": 0.04, "guest_Bader_charge_e": -0.49, "change_in_work_function_eV": -0.04, "segregation_energy_eV": -6.37}, "change_in_work_of_separation_eV_per_guest": {"r²SCAN": -4.78, "PBEsol": -4.57, "RPBE": -4.64}, "at_this_coverage": {"r²SCAN": {"J_m2": -1.01, "percent_of_the_clean_work": -19.3}}, "agreement": "The methods agree on the sign. In r²SCAN, PBEsol and RPBE it lowers the work of this parting, which isn't the easiest. They span 0.21 eV, or 4% of the largest."}, "with_the_guest_on_the_face_of_the_other_material": {"form": "added, 1.9 Å beyond the outermost plane of the face of Ta", "r²SCAN": {"guest_to_neighbours_A": {"Ta": [2.53, 2.54, 2.72]}, "largest_move_of_the_host_A": 0.11, "guest_Bader_charge_e": -0.72, "change_in_work_function_eV": -0.21, "segregation_energy_eV": -7.27}, "change_in_work_of_separation_eV_per_guest": {"r²SCAN": -5.68, "PBEsol": -5.31, "RPBE": -5.45}, "at_this_coverage": {"r²SCAN": {"J_m2": -1.2, "percent_of_the_clean_work": -22.9}}, "agreement": "The methods agree on the sign. In r²SCAN, PBEsol and RPBE it lowers the work of separation of the interface. They span 0.37 eV, or 7% of the largest."}, "notes_on_the_results": {"doubts": ["The clean Ru parts more easily within itself, so this isn't where the joint would break, and its own atoms may also gain by staying on the other face."]}}, "structure": {"about": "The lowest form at the interface, relaxed in r²SCAN, in Å, from the guest outwards. The interface is normal to z.", "cell": [[-4.056, 7.026, 0.0], [-6.76, -7.026, 0.0], [-0.544, -0.341, 24.447]], "atoms": "Cl 0.00 0.00 0.00; Ru 1.28 -1.92 -0.18; Ru -1.66 -1.66 -0.28; Ta -0.70 1.23 1.94; Ru 2.50 0.73 -0.28; Ta -0.12 -1.69 2.05; Ru -0.25 -0.92 -2.51; Ru 1.09 1.45 -2.48; Ru -2.96 0.74 -0.34; Ta 2.39 -0.33 2.04; Ru 1.03 3.09 -0.24; Ru -1.58 1.42 -2.51; Ru -1.63 2.89 -0.36; Ru 2.43 -0.89 -2.42; Ta -3.11 -0.29 1.99; Ta 1.88 2.51 2.03; Ru -2.95 -0.89 -2.46; Ru -0.36 -4.01 -0.30; Ru 3.81 -1.65 -0.32; Ru 1.08 -3.26 -2.46; Ru -1.63 -3.23 -2.45; Ta -2.50 -3.03 1.99; Ta 0.80 0.44 4.34; Ru -0.27 3.76 -2.44; Ta -1.11 3.95 1.99; Ru -4.25 -1.76 -0.30; Ru -0.24 0.65 -4.57; Ta -1.62 -0.97 4.36; Ru 3.83 1.41 -2.47; Ta 0.52 -4.50 2.01; Ru 1.12 -1.69 -4.56; Ru -3.01 -4.09 -0.31; Ru 2.44 3.75 -2.45; Ru -1.60 -1.69 -4.56; Ta 1.36 -2.37 4.37; Ta -2.15 1.84 4.35; Ru 2.46 0.65 -4.56; Ta 0.29 3.23 4.38; Ru -2.95 0.65 -4.58; Ru 1.11 2.99 -4.56; Ru -1.60 3.00 -4.57; Ta 3.25 1.84 4.36; Ta 1.24 5.38 1.97; Ta 3.81 -0.98 4.36; Ta -1.06 -3.78 4.37; Ru -0.25 -4.03 -4.57; Ru -0.26 -5.59 -2.47; Ru 3.80 -1.69 -4.55; Ta -4.60 0.44 4.36; Ta -4.06 -2.36 4.36; Ta -2.05 -5.81 2.00; Ru -4.29 -1.69 -4.56; Ru -1.52 -6.46 -0.36; Ru 3.81 2.99 -4.56; Ru 1.11 6.09 -2.46; Ru -0.23 -0.91 -6.71; Ta -0.70 1.11 6.69; Ta -0.15 -1.69 6.68; Ru 5.17 0.65 -4.57; Ru 1.12 1.44 -6.71; Ru -1.58 1.44 -6.70; Ta 2.26 -0.27 6.69; Ru 2.47 -0.91 -6.69; Ta 1.71 2.53 6.69; Ru -2.94 -0.91 -6.70; Ta -3.15 -0.27 6.69; Ru 1.12 -3.25 -6.71; Ru -1.59 -3.25 -6.71; Ru -0.23 3.78 -6.69; Ta -2.60 -3.09 6.70; Ru 3.82 1.44 -6.71; Ta -1.24 3.94 6.70; Ta 0.37 -4.49 6.69; Ru 2.47 3.78 -6.71; Ta 1.20 5.33 6.68; Ru -0.23 -5.59 -6.71; Ru -0.22 0.66 -8.84; Ru 1.13 -1.67 -8.85; Ta 0.73 0.42 9.07; Ru 1.12 6.12 -6.70; Ru -1.57 -1.68 -8.85; Ta -2.05 -5.92 6.69; Ru 2.49 0.65 -8.85; Ta -1.63 -0.99 9.07; Ru -2.92 0.65 -8.86; Ru 1.14 2.99 -8.84; Ta 1.37 -2.45 9.03; Ru -1.56 3.00 -8.85; Ta -2.26 1.75 9.05; Ta 0.13 3.26 9.06; Ru -0.21 -4.03 -8.85; Ta 3.15 1.75 9.05; Ru 3.83 -1.69 -8.85; Ta 3.78 -0.99 9.07; Ta -1.22 -3.76 9.06; Ru 3.84 3.00 -8.85; Ta -4.04 -2.45 9.03; Ta -4.68 0.42 9.07; Ru 5.19 0.66 -8.85; Ru 2.48 5.35 -8.85; Ru -0.23 -0.89 -10.96; Ru 1.15 1.42 -10.95; Ru -1.56 1.46 -10.96; Ru 2.48 -0.91 -10.96; Ru -2.93 -0.91 -10.96; Ru -0.77 0.37 11.35; Ru 1.15 -3.23 -10.95; Ru 0.51 -1.97 11.32; Ru -1.53 -3.25 -10.93; Ru 2.01 0.27 11.34; Ru -0.18 3.77 -10.93; Ru 0.72 2.59 11.38; Ru 3.84 1.46 -10.96; Ru -2.14 -2.07 11.36; Ru -3.40 0.27 11.34; Ru 2.51 3.80 -10.95; Ru -2.04 2.75 11.36; Ru 3.27 -2.07 11.36; Ru 3.36 2.75 11.36; Ru -0.64 -4.43 11.38; Ru 4.64 0.37 11.35; Ru -0.20 -5.60 -10.95; Ru 1.87 5.06 11.32; Ru 1.12 6.14 -10.96"}, "run_times": ["relaxations with the learned potential PET-MAD, which propose the guest's sites, 3 runs (96 to 124 atoms): 72 to 248 s each on 16 vCPUs (AMD EPYC).", "r²SCAN relaxation, 16 runs (96 to 125 atoms): 79 to 1,114 s each on 8 vCPUs (AMD EPYC, AMD EPYC 9755, Intel Xeon).", "r²SCAN single point, with a search for lower electronic states, in the DFT code, 2 runs (96 atoms): 659 to 835 s each on 8 vCPUs (AMD EPYC).", "PBEsol stresses of the perfect crystal, for its lattice, in the DFT code (2 atoms): 13 s on 16 vCPUs (AMD EPYC).", "PBEsol single point, with a search for lower electronic states, in the DFT code, 2 runs (96 atoms): 377 to 493 s each on 8 vCPUs (AMD EPYC).", "RPBE stresses of the perfect crystal, for its lattice, in the DFT code (2 atoms): 13 s on 16 vCPUs (AMD EPYC).", "RPBE single point, with a search for lower electronic states, in the DFT code, 2 runs (96 atoms): 423 to 478 s each on 8 vCPUs (AMD EPYC).", "r²SCAN single point, with a search for lower electronic states, in the DFT code (124 atoms): 1,109 s on 16 vCPUs (Intel Xeon).", "r²SCAN single point, with a search for lower electronic states, in the DFT code, 10 runs (124 to 125 atoms): 50 to 77 s each on one H100.", "PBEsol single point, with a search for lower electronic states, in the DFT code, 4 runs (124 to 125 atoms): 26 to 39 s each on one H100.", "PBEsol single point, with a search for lower electronic states, in the DFT code, 2 runs (124 atoms): 24 to 30 s each on one H200.", "RPBE single point, with a search for lower electronic states, in the DFT code, 4 runs (124 to 125 atoms): 24 to 55 s each on one H100.", "RPBE single point, with a search for lower electronic states, in the DFT code, 2 runs (124 atoms): 23 to 31 s each on one H200.", "r²SCAN relaxation, in which at least one calculation stopped for want of memory, 6 runs: 636 to 3,420 s each on 8 vCPUs (AMD EPYC, Intel Xeon).", "r²SCAN relaxation (124 atoms): 16 s on one H200.", "r²SCAN relaxation, 5 runs (124 to 125 atoms): 18 to 23 s each on one H100.", "r²SCAN single point, with a search for lower electronic states, in the DFT code (124 atoms): 65 s on one H200."]}